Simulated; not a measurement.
{"formula": "BaZr2F10", "space_group": "C2/c", "property": "point defect", "of": {"defect": "Zr vacancy"}, "method": {"name": "r²SCAN supercell at one k-point, searched from several starting structures in PBEsol, corrected for its size, and set against HSE06's band edges", "program": "VASP 6.6.1, with our DFT code for the band edges and the permittivity, and pydefect 0.10.1 for the correction"}, "notes": ["Charges from +2 to −4 were calculated, in a supercell of 78 atoms whose images lie 11.5 Å apart. There, at one mean-value k-point, away from Γ, VASP relaxed 55 defect structures with PBEsol, and then, with r²SCAN, the best at each charge that the defect held. A relaxation stops, often at its first step in the second functional, once it is predicted to gain under 4 meV more in the first or 8 meV in the second, and that gain is counted. One that runs out of steps may have up to 50 meV left. The size correction (after Kumagai and Oba) uses a static permittivity of 7.5 to 8.8 by axis.", "Only the nearest neighbours are listed, so longer bonds may be left out.", "The remaining notes are on the crystal's structure and ground state.", "The gap of a halide in r²SCAN is typically 25 to 35% too narrow, by our tests."], "caution": "Some of these results are doubtful; see the notes after them.", "structure": {"cell": {"a": 6.074, "b": 15.644, "c": 8.779, "beta": 106.65}, "sites": [["Ba", "4e", 0, 0.0699, 0.25], ["Zr", "8f", 0.1874, 0.3447, 0.0972], ["F", "4e", 0, 0.2988, 0.25], ["F", "4e", 0, 0.7987, 0.25], ["F", "8f", 0.1121, 0.3602, 0.5636], ["F", "8f", 0.1487, 0.2068, 0.0701], ["F", "8f", 0.194, 0.0552, 1.0001], ["F", "8f", 0.2412, 0.4328, 0.2663]], "relaxed_in": "r²SCAN", "starting_structure": "a measured one from the Crystallography Open Database"}, "values": {"stable_charges": null, "transition_levels": null, "formation_energy_with_fermi_level_at_valence_band_top_eV": null, "formation_energy_with_fermi_level_in_mid_gap_eV": null}, "ground_state": {"method": "r²SCAN", "program": "our DFT code", "energy_above_hull_meV_per_atom": 14, "magnetic_order": "none"}, "notes_on_the_results": {"notes": ["The band edges are HSE06's, by our DFT code, 8.3 eV apart. Aligned by the mean electrostatic potential, HSE06's valence-band top lies 1.04 eV below r²SCAN's, and its conduction-band bottom 0.49 eV above r²SCAN's, whose gap is 6.77 eV with the supercell's settings. Unless it is said below, a deep level stays put while those edges move, so its depth changes by that edge's shift.", "The defect's levels aren't settled, since at a charge of −2 and −4 the whole cell rearranged. Started from the same rearrangement, the perfect supercell gains nothing that matters in PBEsol, so the rearrangement is the defect's own, and reaches too far for this cell.", "The study goes on without counting those runs of the defect, so none of the numbers below is settled. That leaves no calculated state at a charge of −4, though one there may be stable. It may lie far lower, so any formation energy below may be far too high, and any charge beyond those that were calculated is a guess. As the Fermi level rises through the gap, the defect's charge goes from +2 to +1, then 0, then −1, then −2. (+2/+1) lies 0.62 eV above the valence-band top and 7.67 eV below the conduction-band bottom. (+1/0) lies 1.63 eV above the valence-band top and 6.66 eV below the conduction-band bottom. (0/−1) lies 2.83 eV above the valence-band top and 5.47 eV below the conduction-band bottom. (−1/−2) lies 2.97 eV above the valence-band top and 5.33 eV below the conduction-band bottom.", "At a charge of −2, one F atom nearby moves 1.7 Å, and then has 1 F at 1.75 Å, while one other F atom moves 1.2 Å, and two F have formed a bond of 1.68 Å. At a charge of −1, with one unpaired electron and 92% of the atoms' spin on two F, one F atom nearby moves 2.6 Å, into the empty site, and then has 2 F at 1.55 to 1.88 Å, while 2 other F atoms move 1.4 to 2.0 Å. At a charge of 0, one F atom nearby moves 2.7 Å, into the empty site, and then has 1 F at 1.42 Å, while 2 other F atoms move 1.4 to 2.0 Å, and 4 atoms have between them formed 2 F–F bonds of 1.42 to 1.47 Å. At a charge of +1, with one unpaired electron and 95% of the atoms' spin on two F, one F atom nearby moves 2.8 Å, into the empty site, and then has 1 F at 1.42 Å, while 2 other F atoms move 1.4 to 2.2 Å, and 4 atoms have between them formed 2 F–F bonds of 1.42 to 1.46 Å. At a charge of +2, one F atom nearby moves 2.4 Å, and then has 1 F at 1.45 Å, while one other F atom moves 1.3 Å towards the site, and 6 atoms have between them formed 3 F–F bonds of 1.44 to 1.47 Å.", "Formation energy, not settled: 3.12 eV with the Fermi level in mid-gap (3.36 eV at the valence-band top and −5.18 eV at the conduction-band bottom), under the conditions of growth that favour the defect most, with a chemical potential, counted from the element at 0 K, of −15.87 eV for Zr, in equilibrium with F₂ gas at 1000 K and 1 bar and solid ZrF₄ from the Materials Project. Under the conditions that favour it least, it costs 15.87 eV more. Where the energy is below zero, the defect would form until it had moved the Fermi level. These energies put the crystal 14 meV per atom above its competing phases of other formulas, which is within the functional's error, so it is taken as level with them, which narrows the chemical potentials' range or fixes them.", "At a charge of −1 the defect can capture an electron from the conduction-band bottom, which frees 5.33 eV. Its luminescence isn't settled, since its levels aren't, so these numbers are only for information. The atoms then rearrange, by 26.4 amu^½ Å in mass-weighted distance, and give 3.93 eV to phonons, so the emission peaks at 1.40 eV. Of that relaxation, 0.59 eV is the correction for the cell's size, mostly for the ions' polarisation beyond it. The motion and its forces are only those within the cell. An atom moves by 1.5 Å or more, so that distance is too long if a like site lies nearer. By the forces that set off that motion, the phonons' mean energy is 43 meV, and so the Huang–Rhys factor is 92. That makes the band 0.96 eV wide at half its height in the cold, and 1.17 eV at 300 K. The two states' parabolas cross 0.12 eV up, which is the classical barrier to capture without light. Any error in HSE06's gap passes into these energies.", "At a charge of +2, 0, −2 and −4 at least one starting structure didn't settle, or rearranged the whole cell, and is left out. At a charge of −2 or above, the vacancy's holes can bond the anions around it in many ways. So further starting structures brought those anions together, or moved one towards the empty site. The most promising new structures, if any, were also relaxed in r²SCAN, and count where it finds them clearly lower. A still lower one isn't ruled out.", "These further numbers aren't settled. States at a charge of −2 and −4 aren't counted, since the whole cell rearranged. If they are counted, then by r²SCAN's own states, at +2, +1, 0, −1, −2 and −4, (0/−2) lies 2.60 eV above the valence-band top, and (−2/−4) lies 3.50 eV above the valence-band top. The formation energy in mid-gap is then 1.22 eV, under the conditions of growth that favour the defect most."], "on_the_method": {"known_error": "This sort of defect wasn't checked systematically, but donors' levels deeper than 0.1 eV were 0.4 eV from measured ones on average, and anion vacancies' 0.6 eV; formation energies were 0.5 eV off for Schottky and Frenkel pairs, nearly all in halides, and a like calculation of neutral oxygen vacancies was 0.8 eV off."}}, "run_times": {"this_property": ["Our DFT code, r²SCAN single point (26 atoms, 24 k-points): 19 s on 4 vCPUs (AMD EPYC).", "Our DFT code, HSE06 single point with band energies (26 atoms, 12 k-points, bands at 2 k-points): 95 s on 16 vCPUs (AMD EPYC).", "Our DFT code, r²SCAN single point with band energies (26 atoms, 60 k-points, bands at 4 k-points): 10 s on 16 vCPUs (AMD EPYC).", "Our DFT code, r²SCAN DFPT Γ-point phonons, permittivity and Born charges with their ground state (26 atoms, 24 k-points, further k-points of its own for the field's response): 78 s on 16 vCPUs (AMD EPYC).", "pydefect, finite-size charge corrections, 37 runs: 1 to 4 s each on 4 vCPUs, summing to 87 s.", "Its runs, timed or not, include those on the perfect crystal, and any on an element, but not those behind its hull of competing phases."]}}